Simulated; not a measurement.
{"formula": "SrAg2ZrCl8", "space_group": "P-1", "property": "Bader charges", "method": {"name": "r²SCAN+rVV10, with Bader's analysis of the density", "program": "our DFT code", "known_error": "In our tests on over 100 crystals, our DFT code's and VASP's mean charges of an element differed by 0.01 e in the median, and by about 0.3 e at most, in perchlorates, where our DFT code's match a calculation with all the electrons."}, "notes": ["Sites are numbered by element in the order of the structure's list, and are given only where an element's atoms differ by 0.05 e or more.", "A Bader charge is not an oxidation state: in a salt it's usually smaller, and in an alloy it also counts how the atoms share the space.", "Our own script averages the atoms' charges, and gives any maximum of the density on a bond between two like atoms of a non-metal or metalloid to those atoms.", "The remaining notes are on the crystal's structure and ground state.", "r²SCAN+rVV10 puts Cu's and Ag's filled d levels too high, so such a compound's gap is typically 1 to 2 eV too narrow, and can close."], "caution": "The crystal's structure or ground state is in some doubt; see the notes after the results.", "values": {"mean_charges_e": {"Ag": 0.61, "Sr": 1.65, "Zr": 2.45, "Cl": -0.66}, "charges_of_unlike_sites_e": {"Cl1": -0.69, "Cl2": -0.68, "Cl3": -0.6, "Cl4": -0.68}, "mean_basin_volumes_Å3": {"Ag": 21.5, "Sr": 19.4, "Zr": 11.6, "Cl": 29.8}}, "structure": {"cell": {"a": 6.45, "b": 6.357, "c": 8.311, "alpha": 69.39, "beta": 87.93, "gamma": 78.91}, "sites": [["Ag", "2i", 0.4913, 0.2795, 0.2088], ["Sr", "1a", 0, 0, 0], ["Zr", "1b", 0, 0, 0.5], ["Cl", "2i", 0.063, 0.2823, 0.21], ["Cl", "2i", 0.1326, 0.224, 0.6495], ["Cl", "2i", 0.3567, 0.7806, 0.4997], ["Cl", "2i", 0.4159, 0.74, 0.0827]], "relaxed_in": "r²SCAN+rVV10", "starting_structure": "a calculated one from the Alexandria database"}, "ground_state": {"method": "r²SCAN+rVV10", "program": "our DFT code", "energy_above_hull_meV_per_atom": 54, "magnetic_order": "none"}, "notes_on_the_results": {"notes": ["The remaining notes are on the crystal's structure and ground state.", "The crystal's relaxation moved far from the starting structure."]}, "run_times": {"this_property": ["Our DFT code, r²SCAN+rVV10 single point with Bader charges (12 atoms, 144 k-points): 19 s on 16 vCPUs (Intel Xeon)."]}}